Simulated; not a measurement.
{"material": "Os(0001) on Ti-ended TiB₂(0001) (aluminium diboride structure)", "family": "metal films on borides", "design": {"metal": "Os(0001)", "substrate": "TiB2(0001):Ti"}, "interface": "Os(0001) on Ti-ended TiB₂(0001) (aluminium diboride structure)", "metal_structure": "hcp", "model": "A clean film on a clean face, at 0 K. It is strained to a common cell with at least six of its atoms to a layer, and never to a smaller one or a multiple of that, even where the two lattices match, so it usually meets the face at many different sites. The work of adhesion is the work to part them, or twice the metal's surface energy if that is less. The contact angle follows from it by the Young–Dupré equation.", "method": "r²SCAN+rVV10 with PAW at 450 eV, in the DFT code. The learned potential PET-MAD searched for the face's reconstruction and the film's placing, and DFT relaxed the lowest that it found, with the ceramic's lower half held and the film's outer layers rigid. There is no dipole correction. Each material's crystal and surface energy, and an insulator's band edges, were calculated once beforehand, and aren't among this design's timed runs.", "check_against_measurements": {"summary": "The work of adhesion was compared with published wetting, mostly read at second hand (Samsonov 1973, Passerone 2006 and 2007, and others). Nearly all is of liquid drops, whose works were divided by 0.78, the median ratio of the liquids' measured tensions to the calculated surface energies. On 18 pairs, changes were 1.21 J/m² off, against 1.36 for predicting none. All 18 were calculated to wet fully, though 13 were measured at over 90°, perhaps on oxidised faces. Each value is then twice the metal's surface energy, whatever the substrate. With one disputed pair, Cu on TiB₂, the method is no better than predicting no change. The height is unchecked. Those pairs are all on TiB₂, ZrB₂ and HfB₂, so the other borides are unchecked, as are films of Sb, Bi and compounds.", "properties": {"work of adhesion": {"bar": "missed, with an error in a change of 1.21 J/m² where at most 0.45 was allowed, and 55% of signs right where 80% were needed", "least_change_taken_as_resolved": "1.3 J/m²"}}}, "work_of_adhesion_J_per_m2": 6.14, "work_to_part_J_per_m2": 6.14, "work_to_part_before_sides_relax_J_per_m2": 6.38, "work_to_part_by_PET_MAD_J_per_m2": 5.51, "given_back_as_sides_relax_J_per_m2": {"film": 0.18, "ceramic": 0.06}, "contact_angle_degrees": 47, "metal_surface_energy_J_per_m2": 3.64, "ceramic_surface_energy_mean_of_both_faces_J_per_m2": 4.68, "first_layer_above_highest_ceramic_atom_angstrom": 2.31, "first_layer_to_nearest_ceramic_atom": {"Os–Ti": {"least_angstrom": 2.48, "mean_angstrom": 2.61, "film_atoms": 9, "film_atoms_near_the_least": 9, "near_means_within_angstrom": 0.35}, "Os–B": {"least_angstrom": 3.9, "mean_angstrom": 3.97, "film_atoms": 9, "film_atoms_near_the_least": 9, "near_means_within_angstrom": 0.35}}, "in_the_top_angstrom_of_a_cell_of_the_bare_face": "1 Ti", "area_angstrom2": 55.4, "film_principal_strains": [-0.0237, -0.0237], "angle_as_laid_between_film_shortest_in_plane_bond_and_face_shortest_repeat_degrees": 19.1, "k_mesh": [4, 4, 1], "structure_relaxed_by_PET_MAD": {"cell_angstrom": [[-7.556, 2.618, 0.0], [-6.045, -5.235, 0.0], [0.0, 0.0, 27.82]], "elements": ["Ti", "Ti", "Ti", "Ti", "Ti", "Ti", "Ti", "B", "B", "B", "B", "B", "B", "B", "B", "B", "B", "B", "B", "B", "B", "Ti", "Ti", "Ti", "Ti", "Ti", "Ti", "Ti", "B", "B", "B", "B", "B", "B", "B", "B", "B", "B", "B", "B", "B", "B", "Ti", "Ti", "Ti", "Ti", "Ti", "Ti", "Ti", "B", "B", "B", "B", "B", "B", "B", "B", "B", "B", "B", "B", "B", "B", "Os", "Os", "Os", "Os", "Os", "Os", "Os", "Os", "Os", "Os", "Os", "Os", "Os", "Os", "Os", "Os", "Os", "Os", "Os", "Os", "Os", "Os", "Os", "Os", "Os", "Os", "Os", "Os", "Os", "Os", "Os", "Os", "Os", "Os", "Os", "Os"], "positions_angstrom": [[-10.579, -2.59, 13.457], [-9.072, -0.116, 13.461], [-7.525, -2.63, 13.454], [-5.941, 0.065, 13.464], [-4.528, -2.617, 13.457], [-3.038, -0.01, 13.452], [-7.655, 2.674, 13.462], [-4.532, 0.89, 11.86], [-9.054, -1.752, 11.861], [-7.567, -4.368, 11.859], [-6.031, -1.734, 11.887], [-12.103, -1.738, 11.887], [-3.02, -1.758, 11.885], [-7.556, 0.873, 11.909], [-9.066, -3.488, 11.881], [-7.534, -0.868, 11.891], [-6.051, -3.48, 11.864], [-4.521, -0.868, 11.865], [-10.582, -0.883, 11.863], [-1.518, -0.891, 11.888], [-6.058, 1.762, 11.887], [-10.581, -2.616, 10.262], [-9.063, -0.002, 10.266], [-7.553, -2.615, 10.262], [-6.044, 0.006, 10.267], [-4.533, -2.616, 10.262], [-3.021, -0.001, 10.262], [-0.004, -0.002, 10.266], [-4.534, 0.872, 8.652], [-9.068, -1.745, 8.652], [-7.556, -4.363, 8.652], [-6.045, -1.745, 8.652], [-12.09, -1.745, 8.652], [-3.022, -1.745, 8.652], [-7.556, 0.872, 8.652], [-9.068, -3.49, 8.652], [-7.556, -0.872, 8.652], [-6.045, -3.49, 8.652], [-4.534, -0.872, 8.652], [-10.579, -0.872, 8.652], [-1.511, -0.872, 8.652], [-6.045, 1.745, 8.652], [-10.579, -2.618, 6.996], [-9.068, 0.0, 6.996], [-7.556, -2.618, 6.996], [-6.045, 0.0, 6.996], [-4.534, -2.618, 6.996], [-3.022, 0.0, 6.996], [0.0, 0.0, 6.996], [-4.534, 0.872, 5.5], [-9.068, -1.745, 5.5], [-7.556, -4.363, 5.5], [-6.045, -1.745, 5.5], [-12.09, -1.745, 5.5], [-3.022, -1.745, 5.5], [-7.556, 0.872, 5.5], [-9.068, -3.49, 5.5], [-7.556, -0.873, 5.5], [-6.045, -3.49, 5.5], [-4.534, -0.873, 5.5], [-10.579, -0.873, 5.5], [-1.511, -0.873, 5.5], [-6.045, 1.745, 5.5], [-8.575, -2.016, 15.77], [-6.579, -0.332, 15.855], [-10.525, -3.829, 15.768], [-6.006, -2.94, 15.742], [-4.022, -1.147, 15.74], [-7.985, -4.615, 15.763], [-11.013, -1.135, 15.742], [-9.02, 0.674, 15.846], [-12.978, -2.948, 15.84], [-9.027, -3.486, 17.951], [-7.025, -1.774, 17.974], [-5.011, -0.008, 17.96], [-6.49, -4.366, 17.958], [-4.495, -2.614, 17.955], [-2.5, -0.844, 17.969], [-11.513, -2.606, 17.971], [-9.534, -0.848, 17.961], [-7.514, 0.878, 17.991], [-8.523, -2.032, 20.164], [-6.508, -0.287, 20.164], [-10.538, -3.777, 20.164], [-6.004, -2.905, 20.164], [-3.989, -1.16, 20.164], [-8.019, -4.65, 20.164], [-11.042, -1.16, 20.164], [-9.027, 0.585, 20.164], [-13.057, -2.905, 20.164], [-9.027, -3.487, 22.32], [-7.012, -1.742, 22.32], [-4.997, 0.004, 22.32], [-6.508, -4.359, 22.32], [-4.493, -2.614, 22.32], [-2.478, -0.869, 22.32], [-11.545, -2.614, 22.32], [-9.53, -0.869, 22.32], [-7.515, 0.876, 22.32]]}, "structure_relaxed_by_DFT": {"cell_angstrom": [[-7.556, 2.618, 0.0], [-6.045, -5.235, 0.0], [0.0, 0.0, 27.82]], "elements": ["Ti", "Ti", "Ti", "Ti", "Ti", "Ti", "Ti", "B", "B", "B", "B", "B", "B", "B", "B", "B", "B", "B", "B", "B", "B", "Ti", "Ti", "Ti", "Ti", "Ti", "Ti", "Ti", "B", "B", "B", "B", "B", "B", "B", "B", "B", "B", "B", "B", "B", "B", "Ti", "Ti", "Ti", "Ti", "Ti", "Ti", "Ti", "B", "B", "B", "B", "B", "B", "B", "B", "B", "B", "B", "B", "B", "B", "Os", "Os", "Os", "Os", "Os", "Os", "Os", "Os", "Os", "Os", "Os", "Os", "Os", "Os", "Os", "Os", "Os", "Os", "Os", "Os", "Os", "Os", "Os", "Os", "Os", "Os", "Os", "Os", "Os", "Os", "Os", "Os", "Os", "Os", "Os", "Os"], "positions_angstrom": [[-10.586, -2.59, 13.466], [-9.083, -0.098, 13.463], [-7.525, -2.626, 13.464], [-5.952, 0.046, 13.465], [-4.532, -2.618, 13.449], [-3.038, -0.018, 13.463], [-7.636, 2.674, 13.464], [-4.531, 0.884, 11.873], [-9.058, -1.751, 11.874], [-7.564, -4.366, 11.872], [-6.036, -1.737, 11.888], [-12.099, -1.742, 11.888], [-3.019, -1.754, 11.887], [-7.556, 0.873, 11.913], [-9.066, -3.49, 11.89], [-7.543, -0.869, 11.896], [-6.049, -3.484, 11.871], [-4.525, -0.87, 11.872], [-10.581, -0.88, 11.87], [-1.514, -0.885, 11.894], [-6.054, 1.755, 11.894], [-10.578, -2.619, 10.266], [-9.064, 0.001, 10.271], [-7.558, -2.617, 10.267], [-6.046, 0.002, 10.271], [-4.533, -2.618, 10.261], [-3.021, 0.001, 10.266], [0.0, -0.002, 10.27], [-4.534, 0.872, 8.652], [-9.068, -1.745, 8.652], [-7.556, -4.363, 8.652], [-6.045, -1.745, 8.652], [-12.09, -1.745, 8.652], [-3.022, -1.745, 8.652], [-7.556, 0.872, 8.652], [-9.068, -3.49, 8.652], [-7.556, -0.872, 8.652], [-6.045, -3.49, 8.652], [-4.534, -0.872, 8.652], [-10.579, -0.872, 8.652], [-1.511, -0.872, 8.652], [-6.045, 1.745, 8.652], [-10.579, -2.618, 6.996], [-9.068, 0.0, 6.996], [-7.556, -2.618, 6.996], [-6.045, 0.0, 6.996], [-4.534, -2.618, 6.996], [-3.022, 0.0, 6.996], [0.0, 0.0, 6.996], [-4.534, 0.872, 5.5], [-9.068, -1.745, 5.5], [-7.556, -4.363, 5.5], [-6.045, -1.745, 5.5], [-12.09, -1.745, 5.5], [-3.022, -1.745, 5.5], [-7.556, 0.872, 5.5], [-9.068, -3.49, 5.5], [-7.556, -0.873, 5.5], [-6.045, -3.49, 5.5], [-4.534, -0.873, 5.5], [-10.579, -0.873, 5.5], [-1.511, -0.873, 5.5], [-6.045, 1.745, 5.5], [-8.574, -2.027, 15.768], [-6.584, -0.322, 15.832], [-10.529, -3.822, 15.768], [-6.015, -2.935, 15.739], [-4.018, -1.15, 15.737], [-8.001, -4.62, 15.766], [-11.026, -1.149, 15.741], [-9.021, 0.659, 15.825], [-13.0, -2.956, 15.818], [-9.033, -3.49, 17.952], [-7.015, -1.758, 17.98], [-5.008, -0.003, 17.975], [-6.508, -4.367, 17.974], [-4.5, -2.618, 17.958], [-2.497, -0.869, 17.977], [-11.543, -2.607, 17.979], [-9.537, -0.865, 17.976], [-7.522, 0.874, 18.002], [-8.529, -2.035, 20.131], [-6.514, -0.29, 20.131], [-10.544, -3.78, 20.131], [-6.01, -2.908, 20.131], [-3.995, -1.163, 20.131], [-8.025, -4.653, 20.131], [-11.048, -1.163, 20.131], [-9.033, 0.582, 20.131], [-13.063, -2.908, 20.131], [-9.033, -3.49, 22.287], [-7.018, -1.744, 22.287], [-5.003, 0.001, 22.287], [-6.514, -4.362, 22.287], [-4.499, -2.617, 22.287], [-2.484, -0.872, 22.287], [-11.551, -2.617, 22.287], [-9.536, -0.872, 22.287], [-7.521, 0.873, 22.287]]}, "run_times": ["search of a film's placings with PET-MAD (99 atoms): 41 s on 16 vCPUs (AMD EPYC).", "r²SCAN+rVV10 relaxation of a slab, 5 runs (36 to 99 atoms): 25 to 318 s each on 16 vCPUs (AMD EPYC, Intel Xeon)."]}